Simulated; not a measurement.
{"material": "amorphous SiO₂/largely crystalline HfO₂ with an oxide layer of Sr, at 3.6×10¹⁴ cations/cm²", "family": "thinner and thicker dipole layers between amorphous silica and largely crystalline hafnia", "design": {"dopant": "Sr", "codopant": null, "share": 50, "cations": 4}, "added_cations_1e14_per_cm2": {"Sr": 3.63}, "method": "Learned potentials made this structure. NEP89 quenched the two films, and PET-MAD relaxed them, and then, with every mass set to 25 u, melted the middle of the stack at 5000 K, held it at 3200 K for 4.5 ps, cooled it to 1400 K in 9 ps and then to 100 K, and relaxed it. r²SCAN at 500 eV (PAW, Γ point, dipole correction) then relaxed it for up to 12 steps, towards 0.12 eV/Å. Atoms tagged 0 stayed where the potentials put them, and those tagged 2 moved as one body. The undoped stacks' and crystalline oxides' values were calculated beforehand in the DFT code, with the same PAW files. A threshold shift is the vacuum step of a blank, which is the same stack with a layer of HfO₂, less this stack's. The blank's layer has as many cations as this one. What HSE06 adds to the blank is taken from a blank with eight. No cell was tested for whether bonds still join the silica to the hafnia.", "check_against_measurements": "At this dose the method failed its check. With La, Al and Y, mean shifts from the blank were 0.165 V off, where predicting no shift gives 0.166, though the three came out in the measured order. From the stack with no layer, which wasn't the check's zero, they were 0.05 V off. The measured values were interpolated or scaled from other doses, and the other elements and quantities are unchecked at this one. Measured with Sr alone, in other stacks: the most negative of five caps of unknown dose (Kirsch et al., Applied Physics Letters, 2008), whose shifts were 0.25 to 0.6 V in size (Sivasubramani et al., VLSI Symposium 2007).", "limits": "There is no silicon channel, gate metal or fixed charge, and the layer was put at the interface by hand. The potentials have no explicit long-range electrostatics. PET-MAD's energies favour large dipoles more than r²SCAN's do, so it probably exaggerates differences between layers. The slab's free faces can set its gap. The melt's height is fixed by an assumed volume for each oxide, which the added thickness mostly repeats.", "note": "This is one small glass. Its step scatters from glass to glass by 0.6 to 1.2 V, depending on the layer, so only the mean of many is a prediction. A state's shares are as the DFT code divides it among the atoms, and another division would give other shares.", "zero_of_the_shifts": "The blank only adds HfO₂ to HfO₂, which should shift nothing, yet its vacuum step lies 0.21 ± 0.05 V from that of the stack with no layer, for an unknown cause. So the zero of these shifts is unsure by about that much, and those from the blank were mostly more negative than the measured ones.", "threshold_shift_of_all_cells_V": {"mean": -0.639, "standard_error": 0.076, "cells": 128, "mean_from_the_stack_with_no_layer": -0.425}, "r2SCAN": {"vacuum_step_hafnia_less_silica_eV": -0.668, "slab_gap_eV": 3.557, "highest_filled_state_shares": {"O": 0.96, "Si": 0.0, "Hf": 0.04, "Sr": 0.0}, "lowest_empty_state_shares": {"O": 0.48, "Si": 0.49, "Hf": 0.0, "Sr": 0.03}, "threshold_shift_V": -1.17, "largest_force_left_eV_per_angstrom": 0.055, "dopants": {"Sr": {"effective_coordination_number": 5.76, "oxygen_bond_angstrom": 2.556, "share_of_its_oxygens_on_Si": 0.79, "share_of_its_oxygens_on_Hf": 0.53}}, "Si_O_Si_bridges": 40, "oxygens_on_one_Si": 16, "O_O_bonds": 0}, "structure_from_the_learned_potentials": {"cell_angstrom": [10.5, 10.5, 28.0], "elements": "O Si Si O O Si Si O O Si O O O O O O Si Si O O O O O Si O O O O O Si O O Si Si Si O O O O O Si O Si O O Si O Si O O O O O O Si Si Si O Si O Si O O O O O Si Si Si O O O O O O O Hf O O Hf Hf O Hf O Hf O O Hf O O O Hf O O Hf O Hf O O Hf O O O O Hf O O O Hf Hf O O O Hf O Hf O Hf O O O Hf O Hf O Hf O O O Hf O O Hf O O Hf O Hf O O O Hf O O Sr O O O Sr Sr Sr O", "tags": "01110110100100100000110011110000010110001101001101000110001101001101100012212112121121211212222111121122221221122221211121122112121112212211212211111111", "positions_angstrom": [[3.617, 1.126, 7.47], [9.644, 0.555, 11.966], [7.1, 6.873, 11.517], [7.335, 0.708, 9.86], [2.63, 7.328, 5.644], [4.134, 3.177, 13.682], [3.531, 1.191, 11.377], [6.095, 4.151, 5.881], [9.036, 6.717, 15.504], [1.507, 3.139, 6.266], [9.418, 0.23, 6.098], [10.334, 5.972, 11.175], [2.141, 4.634, 6.027], [0.182, 6.115, 6.09], [6.081, 2.918, 10.263], [10.441, 2.784, 5.934], [6.279, 2.517, 6.071], [1.749, 6.162, 6.42], [7.219, 9.412, 6.949], [8.988, 1.961, 8.02], [2.754, 0.137, 12.323], [8.365, 10.162, 12.487], [2.459, 2.173, 5.37], [8.832, 9.543, 7.05], [3.167, 8.631, 10.134], [1.02, 10.217, 14.34], [5.551, 7.377, 11.239], [1.71, 8.057, 13.062], [9.32, 8.074, 6.654], [2.61, 7.685, 8.739], [4.846, 8.746, 6.41], [6.202, 2.205, 7.67], [6.778, 5.261, 6.871], [9.947, 5.394, 15.708], [9.443, 6.507, 7.026], [9.715, 1.234, 10.489], [5.497, 4.015, 14.019], [1.699, 2.822, 7.861], [9.465, 6.393, 8.657], [7.808, 2.2, 5.619], [1.59, 9.622, 12.859], [6.88, 1.829, 12.434], [3.26, 8.761, 6.187], [8.344, 7.771, 10.829], [5.09, 1.649, 5.354], [9.194, 1.832, 6.396], [2.816, 1.617, 9.978], [1.64, 9.67, 15.758], [9.324, 9.931, 8.549], [7.346, 6.622, 13.061], [3.969, 6.852, 9.053], [2.619, 8.9, 7.665], [6.53, 4.688, 8.371], [0.307, 9.915, 11.913], [6.386, 1.461, 10.947], [3.077, 2.262, 8.497], [6.088, 8.315, 7.317], [6.265, 6.781, 6.826], [9.109, 6.374, 10.254], [9.683, 1.721, 13.064], [3.602, 1.123, 5.84], [5.001, 0.597, 11.027], [8.343, 5.433, 6.526], [1.749, 6.509, 8.027], [7.706, 5.51, 10.705], [8.912, 4.681, 16.838], [5.746, 3.326, 8.748], [8.824, 0.846, 9.21], [4.738, 7.934, 9.956], [5.972, 8.356, 8.949], [3.092, 10.142, 5.337], [4.138, 3.494, 8.598], [4.048, 1.94, 14.743], [0.349, 8.0, 20.64], [0.397, 9.752, 22.594], [9.023, 7.618, 18.025], [1.763, 9.75, 21.12], [3.113, 4.402, 14.143], [1.597, 0.582, 16.682], [7.012, 2.743, 21.138], [0.473, 8.095, 18.49], [5.601, 0.998, 20.65], [7.635, 0.694, 14.086], [6.896, 2.848, 18.86], [9.604, 4.494, 22.23], [1.52, 6.369, 18.943], [8.456, 9.747, 22.66], [8.05, 2.813, 16.99], [0.825, 5.48, 16.539], [8.123, 4.493, 20.851], [6.02, 10.082, 14.472], [7.012, 6.244, 21.138], [3.199, 9.748, 22.654], [8.458, 6.247, 22.66], [1.763, 2.749, 21.117], [6.715, 8.154, 16.703], [5.067, 8.984, 15.714], [6.776, 5.93, 18.894], [9.808, 2.098, 17.39], [7.015, 9.745, 21.133], [9.736, 9.996, 18.382], [1.636, 9.738, 19.021], [5.642, 2.743, 22.61], [5.596, 4.493, 20.652], [1.762, 6.25, 21.119], [2.878, 8.0, 20.836], [2.27, 3.179, 16.476], [8.127, 7.995, 20.846], [9.602, 7.996, 22.23], [3.435, 1.585, 16.552], [8.041, 2.492, 15.055], [5.598, 7.989, 20.651], [8.457, 2.743, 22.663], [9.604, 0.997, 22.229], [5.643, 6.242, 22.61], [0.57, 0.978, 18.553], [0.347, 4.498, 20.638], [5.836, 0.899, 18.554], [6.257, 4.708, 16.65], [10.189, 4.642, 14.308], [0.399, 2.749, 22.595], [5.461, 4.4, 18.559], [7.183, 0.938, 17.049], [4.345, 4.497, 22.232], [5.642, 9.746, 22.601], [4.547, 5.182, 15.509], [4.683, 7.033, 15.217], [2.88, 0.998, 20.834], [6.944, 9.812, 19.0], [4.345, 7.996, 22.232], [0.928, 8.49, 16.54], [4.541, 2.517, 17.965], [8.163, 9.582, 17.278], [2.876, 4.502, 20.836], [0.398, 6.247, 22.596], [7.686, 6.437, 17.154], [0.351, 1.003, 20.638], [4.347, 0.996, 22.23], [8.702, 9.989, 15.367], [1.605, 2.757, 18.98], [8.129, 0.996, 20.843], [1.872, 4.552, 17.946], [3.2, 2.748, 22.646], [3.2, 6.25, 22.651], [1.552, 5.754, 12.739], [4.638, 10.437, 17.269], [3.181, 9.491, 15.403], [3.811, 5.14, 17.553], [9.267, 8.122, 13.49], [0.339, 2.265, 15.009], [7.912, 4.1, 13.005], [3.718, 2.607, 12.223]]}, "structure_after_r2SCAN": {"cell_angstrom": [10.5, 10.5, 28.0], "elements": "O Si Si O O Si Si O O Si O O O O O O Si Si O O O O O Si O O O O O Si O O Si Si Si O O O O O Si O Si O O Si O Si O O O O O O Si Si Si O Si O Si O O O O O Si Si Si O O O O O O O Hf O O Hf Hf O Hf O Hf O O Hf O O O Hf O O Hf O Hf O O Hf O O O O Hf O O O Hf Hf O O O Hf O Hf O Hf O O O Hf O Hf O Hf O O O Hf O O Hf O O Hf O Hf O O O Hf O O Sr O O O Sr Sr Sr O", "tags": "01110110100100100000110011110000010110001101001101000110001101001101100012212112121121211212222111121122221221122221211121122112121112212211212211111111", "positions_angstrom": [[3.617, 1.126, 7.47], [9.912, 0.614, 11.865], [7.127, 6.944, 11.518], [7.455, 0.747, 9.893], [2.63, 7.328, 5.644], [4.452, 3.344, 13.534], [3.697, 1.276, 11.354], [6.095, 4.151, 5.881], [9.434, 6.82, 15.302], [1.507, 3.139, 6.266], [9.418, 0.23, 6.098], [10.334, 6.129, 11.213], [2.141, 4.634, 6.027], [0.182, 6.115, 6.09], [6.143, 2.954, 10.249], [10.441, 2.784, 5.934], [6.279, 2.517, 6.071], [1.749, 6.162, 6.42], [7.219, 9.412, 6.949], [8.988, 1.961, 8.02], [2.967, 0.21, 12.3], [8.626, 10.255, 12.394], [2.459, 2.173, 5.37], [8.832, 9.543, 7.05], [3.181, 8.644, 10.126], [1.28, 10.259, 14.228], [5.559, 7.394, 11.246], [1.932, 8.085, 12.934], [9.32, 8.074, 6.654], [2.61, 7.685, 8.739], [4.846, 8.746, 6.41], [6.202, 2.205, 7.67], [6.778, 5.261, 6.871], [10.345, 5.508, 15.548], [9.443, 6.507, 7.026], [9.911, 1.274, 10.382], [5.825, 4.183, 13.804], [1.699, 2.822, 7.861], [9.465, 6.393, 8.657], [7.808, 2.2, 5.619], [1.821, 9.654, 12.759], [7.112, 1.936, 12.395], [3.26, 8.761, 6.187], [8.323, 7.848, 10.754], [5.09, 1.649, 5.354], [9.194, 1.832, 6.396], [2.886, 1.629, 9.984], [2.04, 9.793, 15.601], [9.324, 9.931, 8.549], [7.464, 6.749, 13.048], [3.969, 6.852, 9.053], [2.619, 8.9, 7.665], [6.53, 4.688, 8.371], [0.558, 9.962, 11.785], [6.53, 1.535, 10.958], [3.077, 2.262, 8.497], [6.088, 8.315, 7.317], [6.265, 6.781, 6.826], [9.112, 6.448, 10.246], [9.995, 1.789, 12.943], [3.602, 1.123, 5.84], [5.156, 0.66, 11.031], [8.343, 5.433, 6.526], [1.749, 6.509, 8.027], [7.732, 5.574, 10.711], [9.315, 4.811, 16.68], [5.746, 3.326, 8.748], [8.907, 0.859, 9.207], [4.744, 7.938, 9.957], [5.972, 8.356, 8.949], [3.092, 10.142, 5.337], [4.138, 3.494, 8.598], [4.456, 2.113, 14.601], [0.802, 8.156, 20.46], [0.851, 9.908, 22.415], [9.451, 7.748, 17.825], [2.216, 9.906, 20.94], [3.445, 4.57, 14.004], [1.992, 0.715, 16.503], [7.465, 2.899, 20.959], [0.899, 8.235, 18.33], [6.054, 1.154, 20.47], [7.981, 0.818, 14.014], [7.314, 2.998, 18.689], [10.057, 4.65, 22.051], [1.961, 6.514, 18.772], [8.909, 9.904, 22.48], [8.458, 2.948, 16.852], [1.219, 5.608, 16.38], [8.577, 4.649, 20.672], [6.378, 10.198, 14.369], [7.465, 6.4, 20.958], [3.652, 9.904, 22.475], [8.911, 6.403, 22.48], [2.216, 2.905, 20.938], [7.126, 8.303, 16.536], [5.424, 9.119, 15.606], [7.215, 6.074, 18.719], [10.21, 2.222, 17.23], [7.468, 9.901, 20.954], [10.172, 10.116, 18.218], [2.078, 9.89, 18.845], [6.095, 2.899, 22.431], [6.05, 4.649, 20.472], [2.215, 6.406, 20.94], [3.331, 8.156, 20.656], [2.658, 3.317, 16.305], [8.58, 8.151, 20.667], [10.055, 8.152, 22.05], [3.829, 1.743, 16.394], [8.415, 2.644, 14.921], [6.051, 8.145, 20.472], [8.91, 2.899, 22.484], [10.057, 1.153, 22.049], [6.096, 6.398, 22.431], [0.994, 1.108, 18.383], [0.8, 4.655, 20.459], [6.233, 1.044, 18.377], [6.642, 4.881, 16.466], [10.568, 4.715, 14.165], [0.852, 2.905, 22.416], [5.883, 4.558, 18.382], [7.572, 1.077, 16.873], [4.798, 4.653, 22.053], [6.095, 9.902, 22.421], [4.898, 5.335, 15.36], [4.996, 7.184, 15.126], [3.334, 1.154, 20.654], [7.371, 9.977, 18.833], [4.799, 8.152, 22.053], [1.418, 8.582, 16.411], [4.968, 2.668, 17.78], [8.573, 9.712, 17.139], [3.33, 4.658, 20.656], [0.851, 6.403, 22.417], [8.088, 6.588, 16.975], [0.805, 1.159, 20.458], [4.8, 1.152, 22.051], [9.091, 10.122, 15.233], [2.054, 2.879, 18.802], [8.582, 1.152, 20.664], [2.268, 4.692, 17.793], [3.653, 2.905, 22.467], [3.653, 6.406, 22.472], [1.783, 5.778, 12.575], [5.012, 10.569, 17.128], [3.57, 9.685, 15.167], [4.204, 5.263, 17.406], [9.506, 8.161, 13.272], [0.715, 2.36, 14.856], [8.21, 4.222, 12.935], [3.891, 2.723, 12.135]]}, "run_times": ["melt and quench of 2 cells with the learned potential PET-MAD, 64 runs (152 atoms): 2,214 to 6,472 s each on 4 vCPUs (AMD EPYC, Intel Xeon).", "r²SCAN relaxation, 128 runs (152 atoms): 79 to 532 s each on 16 vCPUs (AMD EPYC, Intel Xeon).", "HSE06 single point, 4 runs (152 atoms): 392 to 471 s each on 16 vCPUs (AMD EPYC)."]}